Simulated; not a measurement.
{"formula": "C6H5N5", "space_group": "P-1", "property": "refractive index and optical absorption", "method": {"name": "r²SCAN+rVV10 by independent particles, moved to HSE06's gap, without excitons, local fields, phonons or spin–orbit coupling", "program": "dft", "known_error": "In our tests on three crystals of molecules or rare-gas atoms the refractive index was 6 to 9% too high, partly because their relaxed cells are denser than the measured ones."}, "notes": ["Local fields, which are strong in a molecule or a molecular ion, would lower the index most along its bonds, and can halve the birefringence.", "The onsets rest on HSE06's gap, which is too narrow in such crystals, and leave out excitons, which lower a real edge and so take back much of that error, or reverse it. In our two tests, that gap lay 0.3 and 0.4 eV above the measured edge of absorption.", "Coordinates of k are in the reciprocal axes of the conventional cell.", "The remaining notes are on the crystal's structure and ground state.", "In a crystal of molecules, the gap in r²SCAN+rVV10 was typically 35 to 45% narrower than by G₀W₀ in our tests."], "caution": "The crystal's structure or ground state is in some doubt; see the notes after the results.", "values": {"refractive_index_at_long_wavelengths": 1.8, "electronic_permittivity": 3.23, "refractive_index_at_589_nm": 1.84, "refractive_index_at_589_nm_by_polarisation": {"at 59° from b": 1.51, "at 34° from b": 1.92, "at 26° from c": 2.04}, "birefringence_at_long_wavelengths": 0.49, "birefringence_at_589_nm": 0.537, "abbe_number": 26, "onset_of_direct_absorption_at_1_per_μm_eV": 4.89, "onset_above_band_gap_eV": 0.05, "onset_of_direct_absorption_at_10_per_μm_eV": 4.97, "direct_absorption_at_589_nm_per_μm": 0, "efficiency_of_an_ideal_solar_cell_0.5_μm_thick_by_direct_absorption_percent": 0.0}, "structure": {"cell": {"a": 5.365, "b": 7.664, "c": 8.555, "alpha": 69.6, "beta": 82.17, "gamma": 66.66}, "sites": [["C", "2i", 0.004, 0.1853, 0.1386], ["C", "2i", 0.2565, 0.3351, 0.1659], ["C", "2i", 0.3255, 0.2428, 0.906], ["C", "2i", 0.349, 0.1466, 0.6823], ["C", "2i", 0.3858, 0.6796, 0.2969], ["C", "2i", 0.4601, 0.7688, 0.3891], ["H", "2i", 0.081, 0.8905, 0.9113], ["H", "2i", 0.2374, 0.6099, 0.3434], ["H", "2i", 0.2779, 0.0739, 0.6192], ["H", "2i", 0.369, 0.7735, 0.5095], ["H", "2i", 0.4038, 0.4052, 0.1394], ["N", "2i", 0.0621, 0.7762, 0.7212], ["N", "2i", 0.0985, 0.3199, 0.2965], ["N", "2i", 0.2047, 0.2527, 0.0613], ["N", "2i", 0.2408, 0.1504, 0.832], ["N", "2i", 0.4925, 0.673, 0.1474]], "relaxed_in": "r²SCAN+rVV10", "starting_structure": "a measured one from the Crystallography Open Database"}, "ground_state": {"method": "r²SCAN+rVV10", "program": "dft", "energy_above_hull_meV_per_atom": 261, "magnetic_order": "none"}, "notes_on_the_results": {"notes": ["Every transition is moved up by 0.96 eV, which makes the least direct gap 4.86 eV, as in HSE06. The band gap in HSE06 is 4.84 eV, and without phonons nothing is absorbed between the two.", "The transition across r²SCAN+rVV10's least direct gap, at a point near k = (0.48, 0, 0.23), is weak: its Kane energy 2|p|²/m is 0.04 eV, as a mean over polarisations. The first transition at that point whose mean Kane energy is 1 eV or more lies 0.58 eV higher.", "The polarisations' onsets lie close together: their spread, from where one reaches 1 per μm to where all do, is 0.05 eV.", "Up to 12 eV, the mean ε₂, smoothed by 0.1 eV, has peaks of 5.0 at 5.7 eV, 5.6 at 7.3 eV and 1.2 at 9.4 eV.", "The remaining notes are on the crystal's structure and ground state.", "Its volume ends 8% smaller than in the measured structure from which it began. The calculation leaves out thermal and zero-point expansion.", "Learned potentials relaxed some other structures of this formula and put them higher, and DFT didn't calculate them, so one may still be lower."]}, "run_times": {"this_property": ["HSE06 single point with band energies (32 atoms, 24 k-points, bands at 7 k-points): 27 s on 16 vCPUs (Intel Xeon).", "r²SCAN+rVV10 single point with independent-particle optics (32 atoms, 72 k-points, 36-point k-mesh for the optics, 130 bands, k·p interpolation between the k-points): 32 s on 16 vCPUs (Intel Xeon).", "r²SCAN+rVV10 single point with independent-particle optics (32 atoms, 72 k-points, 1 k-point for the optics, 48 empty bands): 10 s on 16 vCPUs (AMD EPYC).", "Together these used 18 vCPU-minutes."]}}